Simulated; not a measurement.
{"series": "A free film of TiO2, 6 layers of cations thick, with 4 in each, at its crystal's own lattice, doped with 1 × (2 Y for Ti and 1 O vacancy) in the cell", "what_changes": "the phase and its face", "about": "These values are gathered from the members' own records, and the series may have further members that aren't given here. A pair of members is compared in the methods that have both. The methods disagree on it if two put it in opposite orders, each by more than any stated margin, and it's otherwise too close to tell if one is within that margin. Signs are counted likewise. A percentage is null where the mean size is within the margin. Agreement between methods doesn't show that they're right.", "quantities": [{"quantity": "the segregation energy from the middle to the top layer, in eV for each atom of the first-named dopant", "methods_and_checks": ["Single points, in VASP unless another code is named, on r²SCAN+rVV10 structures that the learned potential PET-MAD searched, at 0 K with static nuclei. One-shot HSE06 is HSE06's energy and levels on r²SCAN+rVV10's orbitals, without self-consistency. Each member is in the lowest form that was found to keep its phase and its dopants' depth, and their sites in those needn't be alike. r²SCAN+rVV10's segregation energies, against 4 estimated from annealed surfaces (Y in ZrO2 and Al2O3, Ca in MgO and Mg in Al2O3): 143% off on average (our mark is 50%), and 3 are too large in size; 4 of 4 have the right sign. This missed our marks. Their trends across dopants, and the solution energies, are unchecked. A search with twice the effort, from another seed, found a lower form, by over 0.05 eV a cell, in 3 of 35 of the dopants' depths that keep their phase. The largest gain was 1.05 eV a cell, or 70% of their mean solution energy."], "members": [{"member": "anatase (I4₁/amd), (101)", "r²SCAN+rVV10": -0.401, "r²SCAN": -0.35, "PBEsol": -0.282, "LDA": -0.405, "one-shot HSE06": -0.362}, {"member": "rutile (P4₂/mnm), (110)", "note": "Its record lists doubts.", "r²SCAN+rVV10": -0.524, "r²SCAN": -0.428, "PBEsol": -0.338, "LDA": -0.49, "one-shot HSE06": -0.396}], "agreement": {"margin": 0.03, "all methods": {"on_each_member's_sign": {"agree": 2, "disagree": 0}, "on_each_pair's_order": {"agree": 1, "disagree": 0}}, "r²SCAN against r²SCAN+rVV10": {"on_each_member's_sign": {"agree": 2, "disagree": 0}, "on_each_pair's_order": {"agree": 1, "disagree": 0}, "mean_difference": 0.0735, "mean_absolute_difference_as_percent_of_the_mean_size": 15.9, "mean_absolute_difference_in_changes_between_members_as_percent_of_their_mean_size": 36.6}, "PBEsol against r²SCAN+rVV10": {"on_each_member's_sign": {"agree": 2, "disagree": 0}, "on_each_pair's_order": {"agree": 1, "disagree": 0}, "mean_difference": 0.153, "mean_absolute_difference_as_percent_of_the_mean_size": 33.0, "mean_absolute_difference_in_changes_between_members_as_percent_of_their_mean_size": 54.5}, "LDA against r²SCAN+rVV10": {"on_each_member's_sign": {"agree": 2, "disagree": 0}, "on_each_pair's_order": {"agree": 1, "disagree": 0}, "mean_difference": 0.015, "mean_absolute_difference_as_percent_of_the_mean_size": 4.1, "mean_absolute_difference_in_changes_between_members_as_percent_of_their_mean_size": 30.9}, "one-shot HSE06 against r²SCAN+rVV10": {"on_each_member's_sign": {"agree": 2, "disagree": 0}, "on_each_pair's_order": {"agree": 1, "disagree": 0}, "mean_difference": 0.0835, "mean_absolute_difference_as_percent_of_the_mean_size": 18.1, "mean_absolute_difference_in_changes_between_members_as_percent_of_their_mean_size": 72.4}}}, {"quantity": "the segregation energy from the middle to the second layer, in eV for each atom of the first-named dopant", "methods_and_checks": ["Single points, in VASP unless another code is named, on r²SCAN+rVV10 structures that the learned potential PET-MAD searched, at 0 K with static nuclei. One-shot HSE06 is HSE06's energy and levels on r²SCAN+rVV10's orbitals, without self-consistency. Each member is in the lowest form that was found to keep its phase and its dopants' depth, and their sites in those needn't be alike. r²SCAN+rVV10's segregation energies, against 4 estimated from annealed surfaces (Y in ZrO2 and Al2O3, Ca in MgO and Mg in Al2O3): 143% off on average (our mark is 50%), and 3 are too large in size; 4 of 4 have the right sign. This missed our marks. Their trends across dopants, and the solution energies, are unchecked. A search with twice the effort, from another seed, found a lower form, by over 0.05 eV a cell, in 3 of 35 of the dopants' depths that keep their phase. The largest gain was 1.05 eV a cell, or 70% of their mean solution energy."], "members": [{"member": "anatase (I4₁/amd), (101)", "r²SCAN+rVV10": -0.21, "r²SCAN": -0.201, "PBEsol": -0.172, "LDA": -0.175, "one-shot HSE06": -0.204}, {"member": "rutile (P4₂/mnm), (110)", "note": "Its record lists doubts.", "r²SCAN+rVV10": -0.234, "r²SCAN": -0.247, "PBEsol": -0.229, "LDA": -0.208, "one-shot HSE06": -0.277}], "agreement": {"margin": 0.03, "all methods": {"on_each_member's_sign": {"agree": 2, "disagree": 0}, "on_each_pair's_order": {"agree": 0, "disagree": 0, "too_close_to_tell": 1}}, "r²SCAN against r²SCAN+rVV10": {"on_each_member's_sign": {"agree": 2, "disagree": 0}, "on_each_pair's_order": {"agree": 0, "disagree": 0, "too_close_to_tell": 1}, "mean_difference": -0.002, "mean_absolute_difference_as_percent_of_the_mean_size": 5.0, "mean_absolute_difference_in_changes_between_members_as_percent_of_their_mean_size": null}, "PBEsol against r²SCAN+rVV10": {"on_each_member's_sign": {"agree": 2, "disagree": 0}, "on_each_pair's_order": {"agree": 0, "disagree": 0, "too_close_to_tell": 1}, "mean_difference": 0.0215, "mean_absolute_difference_as_percent_of_the_mean_size": 9.7, "mean_absolute_difference_in_changes_between_members_as_percent_of_their_mean_size": null}, "LDA against r²SCAN+rVV10": {"on_each_member's_sign": {"agree": 2, "disagree": 0}, "on_each_pair's_order": {"agree": 0, "disagree": 0, "too_close_to_tell": 1}, "mean_difference": 0.0305, "mean_absolute_difference_as_percent_of_the_mean_size": 13.7, "mean_absolute_difference_in_changes_between_members_as_percent_of_their_mean_size": null}, "one-shot HSE06 against r²SCAN+rVV10": {"on_each_member's_sign": {"agree": 2, "disagree": 0}, "on_each_pair's_order": {"agree": 0, "disagree": 0, "too_close_to_tell": 1}, "mean_difference": -0.0185, "mean_absolute_difference_as_percent_of_the_mean_size": 11.0, "mean_absolute_difference_in_changes_between_members_as_percent_of_their_mean_size": null}}}, {"quantity": "the segregation energy from the second to the top layer, in eV for each atom of the first-named dopant", "methods_and_checks": ["Single points, in VASP unless another code is named, on r²SCAN+rVV10 structures that the learned potential PET-MAD searched, at 0 K with static nuclei. One-shot HSE06 is HSE06's energy and levels on r²SCAN+rVV10's orbitals, without self-consistency. Each member is in the lowest form that was found to keep its phase and its dopants' depth, and their sites in those needn't be alike. r²SCAN+rVV10's segregation energies, against 4 estimated from annealed surfaces (Y in ZrO2 and Al2O3, Ca in MgO and Mg in Al2O3): 143% off on average (our mark is 50%), and 3 are too large in size; 4 of 4 have the right sign. This missed our marks. Their trends across dopants, and the solution energies, are unchecked. A search with twice the effort, from another seed, found a lower form, by over 0.05 eV a cell, in 3 of 35 of the dopants' depths that keep their phase. The largest gain was 1.05 eV a cell, or 70% of their mean solution energy."], "members": [{"member": "anatase (I4₁/amd), (101)", "r²SCAN+rVV10": -0.191, "r²SCAN": -0.149, "PBEsol": -0.11, "LDA": -0.231, "one-shot HSE06": -0.158}, {"member": "rutile (P4₂/mnm), (110)", "note": "Its record lists doubts.", "r²SCAN+rVV10": -0.29, "r²SCAN": -0.181, "PBEsol": -0.108, "LDA": -0.282, "one-shot HSE06": -0.119}], "agreement": {"margin": 0.03, "all methods": {"on_each_member's_sign": {"agree": 2, "disagree": 0}, "on_each_pair's_order": {"agree": 0, "disagree": 1}}, "r²SCAN against r²SCAN+rVV10": {"on_each_member's_sign": {"agree": 2, "disagree": 0}, "on_each_pair's_order": {"agree": 1, "disagree": 0}, "mean_difference": 0.0755, "mean_absolute_difference_as_percent_of_the_mean_size": 31.4, "mean_absolute_difference_in_changes_between_members_as_percent_of_their_mean_size": 67.7}, "PBEsol against r²SCAN+rVV10": {"on_each_member's_sign": {"agree": 2, "disagree": 0}, "on_each_pair's_order": {"agree": 0, "disagree": 0, "too_close_to_tell": 1}, "mean_difference": 0.132, "mean_absolute_difference_as_percent_of_the_mean_size": 54.7, "mean_absolute_difference_in_changes_between_members_as_percent_of_their_mean_size": 102.0}, "LDA against r²SCAN+rVV10": {"on_each_member's_sign": {"agree": 2, "disagree": 0}, "on_each_pair's_order": {"agree": 1, "disagree": 0}, "mean_difference": -0.016, "mean_absolute_difference_as_percent_of_the_mean_size": 10.0, "mean_absolute_difference_in_changes_between_members_as_percent_of_their_mean_size": 48.5}, "one-shot HSE06 against r²SCAN+rVV10": {"on_each_member's_sign": {"agree": 2, "disagree": 0}, "on_each_pair's_order": {"agree": 0, "disagree": 1}, "mean_difference": 0.102, "mean_absolute_difference_as_percent_of_the_mean_size": 42.4, "mean_absolute_difference_in_changes_between_members_as_percent_of_their_mean_size": 139.4}}}, {"quantity": "the solution energy in the middle, against the dopants' and the host's own compounds, in eV for each atom of the first-named dopant", "methods_and_checks": ["Single points, in VASP unless another code is named, on r²SCAN+rVV10 structures that the learned potential PET-MAD searched, at 0 K with static nuclei. One-shot HSE06 is HSE06's energy and levels on r²SCAN+rVV10's orbitals, without self-consistency. Each member is in the lowest form that was found to keep its phase and its dopants' depth, and their sites in those needn't be alike. r²SCAN+rVV10's segregation energies, against 4 estimated from annealed surfaces (Y in ZrO2 and Al2O3, Ca in MgO and Mg in Al2O3): 143% off on average (our mark is 50%), and 3 are too large in size; 4 of 4 have the right sign. This missed our marks. Their trends across dopants, and the solution energies, are unchecked. A search with twice the effort, from another seed, found a lower form, by over 0.05 eV a cell, in 3 of 35 of the dopants' depths that keep their phase. The largest gain was 1.05 eV a cell, or 70% of their mean solution energy."], "members": [{"member": "anatase (I4₁/amd), (101)", "r²SCAN+rVV10": 1.042, "r²SCAN": 1.028, "PBEsol": 1.015, "LDA": 1.152, "one-shot HSE06": 1.113}, {"member": "rutile (P4₂/mnm), (110)", "note": "Its record lists doubts.", "r²SCAN+rVV10": 0.898, "r²SCAN": 0.809, "PBEsol": 0.684, "LDA": 0.796, "one-shot HSE06": 0.726}], "agreement": {"margin": 0.03, "all methods": {"on_each_member's_sign": {"agree": 2, "disagree": 0}, "on_each_pair's_order": {"agree": 1, "disagree": 0}}, "r²SCAN against r²SCAN+rVV10": {"on_each_member's_sign": {"agree": 2, "disagree": 0}, "on_each_pair's_order": {"agree": 1, "disagree": 0}, "mean_difference": -0.0515, "mean_absolute_difference_as_percent_of_the_mean_size": 5.3, "mean_absolute_difference_in_changes_between_members_as_percent_of_their_mean_size": 52.1}, "PBEsol against r²SCAN+rVV10": {"on_each_member's_sign": {"agree": 2, "disagree": 0}, "on_each_pair's_order": {"agree": 1, "disagree": 0}, "mean_difference": -0.121, "mean_absolute_difference_as_percent_of_the_mean_size": 12.4, "mean_absolute_difference_in_changes_between_members_as_percent_of_their_mean_size": 129.9}, "LDA against r²SCAN+rVV10": {"on_each_member's_sign": {"agree": 2, "disagree": 0}, "on_each_pair's_order": {"agree": 1, "disagree": 0}, "mean_difference": 0.004, "mean_absolute_difference_as_percent_of_the_mean_size": 10.9, "mean_absolute_difference_in_changes_between_members_as_percent_of_their_mean_size": 147.2}, "one-shot HSE06 against r²SCAN+rVV10": {"on_each_member's_sign": {"agree": 2, "disagree": 0}, "on_each_pair's_order": {"agree": 1, "disagree": 0}, "mean_difference": -0.0505, "mean_absolute_difference_as_percent_of_the_mean_size": 12.5, "mean_absolute_difference_in_changes_between_members_as_percent_of_their_mean_size": 168.7}}}, {"quantity": "the solution energy in the top layer, against the dopants' and the host's own compounds, in eV for each atom of the first-named dopant", "methods_and_checks": ["Single points, in VASP unless another code is named, on r²SCAN+rVV10 structures that the learned potential PET-MAD searched, at 0 K with static nuclei. One-shot HSE06 is HSE06's energy and levels on r²SCAN+rVV10's orbitals, without self-consistency. Each member is in the lowest form that was found to keep its phase and its dopants' depth, and their sites in those needn't be alike. r²SCAN+rVV10's segregation energies, against 4 estimated from annealed surfaces (Y in ZrO2 and Al2O3, Ca in MgO and Mg in Al2O3): 143% off on average (our mark is 50%), and 3 are too large in size; 4 of 4 have the right sign. This missed our marks. Their trends across dopants, and the solution energies, are unchecked. A search with twice the effort, from another seed, found a lower form, by over 0.05 eV a cell, in 3 of 35 of the dopants' depths that keep their phase. The largest gain was 1.05 eV a cell, or 70% of their mean solution energy."], "members": [{"member": "anatase (I4₁/amd), (101)", "r²SCAN+rVV10": 0.642, "r²SCAN": 0.677, "PBEsol": 0.733, "LDA": 0.747, "one-shot HSE06": 0.751}, {"member": "rutile (P4₂/mnm), (110)", "note": "Its record lists doubts.", "r²SCAN+rVV10": 0.375, "r²SCAN": 0.38, "PBEsol": 0.346, "LDA": 0.306, "one-shot HSE06": 0.33}], "agreement": {"margin": 0.03, "all methods": {"on_each_member's_sign": {"agree": 2, "disagree": 0}, "on_each_pair's_order": {"agree": 1, "disagree": 0}}, "r²SCAN against r²SCAN+rVV10": {"on_each_member's_sign": {"agree": 2, "disagree": 0}, "on_each_pair's_order": {"agree": 1, "disagree": 0}, "mean_difference": 0.02, "mean_absolute_difference_as_percent_of_the_mean_size": 3.9, "mean_absolute_difference_in_changes_between_members_as_percent_of_their_mean_size": 11.2}, "PBEsol against r²SCAN+rVV10": {"on_each_member's_sign": {"agree": 2, "disagree": 0}, "on_each_pair's_order": {"agree": 1, "disagree": 0}, "mean_difference": 0.031, "mean_absolute_difference_as_percent_of_the_mean_size": 11.8, "mean_absolute_difference_in_changes_between_members_as_percent_of_their_mean_size": 44.9}, "LDA against r²SCAN+rVV10": {"on_each_member's_sign": {"agree": 2, "disagree": 0}, "on_each_pair's_order": {"agree": 1, "disagree": 0}, "mean_difference": 0.018, "mean_absolute_difference_as_percent_of_the_mean_size": 17.1, "mean_absolute_difference_in_changes_between_members_as_percent_of_their_mean_size": 65.2}, "one-shot HSE06 against r²SCAN+rVV10": {"on_each_member's_sign": {"agree": 2, "disagree": 0}, "on_each_pair's_order": {"agree": 1, "disagree": 0}, "mean_difference": 0.032, "mean_absolute_difference_as_percent_of_the_mean_size": 15.1, "mean_absolute_difference_in_changes_between_members_as_percent_of_their_mean_size": 57.7}}}, {"quantity": "the change in the top's vacuum level over the bottom's, with the dopants in the top layer, in eV", "methods_and_checks": ["Single points, in VASP unless another code is named, on r²SCAN+rVV10 structures that the learned potential PET-MAD searched, at 0 K with static nuclei. One-shot HSE06 is HSE06's energy and levels on r²SCAN+rVV10's orbitals, without self-consistency. Each member is in the lowest form that was found to keep its phase and its dopants' depth, and their sites in those needn't be alike. It hasn't been checked against measurements. A search with twice the effort, from another seed, found a lower form, by over 0.05 eV a cell, in 3 of 35 of the dopants' depths that keep their phase. The largest gain was 1.05 eV a cell, or 70% of their mean solution energy. A doped film often has several nearly tied forms, and which is lowest can change the vacuum's step by 1 eV, or as much as its whole size."], "members": [{"member": "anatase (I4₁/amd), (101)", "r²SCAN+rVV10": -1.25, "r²SCAN": -1.26, "PBEsol": -1.22, "LDA": -1.21}, {"member": "rutile (P4₂/mnm), (110)", "note": "Its record lists doubts.", "r²SCAN+rVV10": -0.58, "r²SCAN": -0.59, "PBEsol": -0.57, "LDA": -0.57}], "agreement": {"margin": 0.05, "all methods": {"on_each_member's_sign": {"agree": 2, "disagree": 0}, "on_each_pair's_order": {"agree": 1, "disagree": 0}}, "r²SCAN against r²SCAN+rVV10": {"on_each_member's_sign": {"agree": 2, "disagree": 0}, "on_each_pair's_order": {"agree": 1, "disagree": 0}, "mean_difference": -0.01, "mean_absolute_difference_as_percent_of_the_mean_size": 1.1, "mean_absolute_difference_in_changes_between_members_as_percent_of_their_mean_size": 0.0}, "PBEsol against r²SCAN+rVV10": {"on_each_member's_sign": {"agree": 2, "disagree": 0}, "on_each_pair's_order": {"agree": 1, "disagree": 0}, "mean_difference": 0.02, "mean_absolute_difference_as_percent_of_the_mean_size": 2.2, "mean_absolute_difference_in_changes_between_members_as_percent_of_their_mean_size": 3.0}, "LDA against r²SCAN+rVV10": {"on_each_member's_sign": {"agree": 2, "disagree": 0}, "on_each_pair's_order": {"agree": 1, "disagree": 0}, "mean_difference": 0.025, "mean_absolute_difference_as_percent_of_the_mean_size": 2.7, "mean_absolute_difference_in_changes_between_members_as_percent_of_their_mean_size": 4.5}}}]}